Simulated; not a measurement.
{"formula": "ScZrFeIr", "space_group": "F-43m", "property": "plasma frequency and Fermi velocity", "method": {"name": "r²SCAN", "program": "The DFT code and BoltzTraP2 26.3.1", "known_error": "In our tests on 28 metals, its plasma frequencies missed the measured ones by 13% in the median and were mostly too high, most of all in the magnets Fe and FeSn, at 1.7 and 2.6 times the measured."}, "notes": ["BoltzTraP2 interpolated the bands from 160 irreducible k-points. The sums over the Fermi surface are at 300 K, without spin–orbit coupling. The plasma frequency is Drude's, unscreened. All electrons are taken to have one mean free path λ, which isn't calculated. Correlations that make electrons heavier are left out.", "These are the figures of the magnetic order that is given, and can change much with that order.", "The remaining notes are on the crystal's structure and ground state.", "r²SCAN puts the magnetic metals Cr, Fe and Co too low in energy beside many of their compounds, so one that has been made can seem unstable, most of all where that element is among its competing phases.", "r²SCAN can give a metal moments that are too large, or that the real one lacks, and can choose the wrong order."], "caution": "The crystal's structure or ground state is in some doubt; see the notes after the results.", "structure": {"cell": {"a": 6.428}, "sites": [["Sc", "4a", 0, 0, 0], ["Zr", "4b", 0.5, 0.5, 0.5], ["Fe", "4c", 0.25, 0.25, 0.25], ["Ir", "4d", 0.75, 0.75, 0.75]], "relaxed_in": "r²SCAN", "starting_structure": "a calculated one from the Alexandria database"}, "values": {"plasma_frequency_eV": 3.89, "rms_fermi_velocity_1e5_m_per_s": 5.26, "resistivity_times_mean_free_path_1e-16_ohm_m2": 17.8}, "ground_state": {"method": "r²SCAN", "program": "dft", "energy_above_hull_meV_per_atom": 95, "magnetic_order": "antiferromagnetic"}, "notes_on_the_results": {"notes": ["On their own k-mesh, these sums have 0.35 states per eV and atom at the Fermi level.", "The remaining notes are on the crystal's structure and ground state.", "In its magnetic order, a distortion strains the crystal by up to 0.4%, which is averaged out in the structure that is given."]}, "run_times": {"this_property": ["r²SCAN single point with band energies, 3 runs (8 atoms, 640 k-points, spin-polarised): from 17 s (bands at 60 k-points) to 41 s (bands at 320 k-points) on 16 vCPUs (AMD EPYC), summing to 82 s.", "BoltzTraP2, band interpolation and Boltzmann transport, 2 runs (8 atoms, 14 bands): 11 s (160 irreducible k-points) and 12 s (60 irreducible k-points) on 4 vCPUs (AMD EPYC).", "Together these used 23 vCPU-minutes."]}}